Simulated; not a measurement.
{"material": "amorphous Si₅₀Al₂₅P₂₅ oxide", "nominal_atomic_percent": {"Al": 8.33, "O": 66.67, "P": 8.33, "Si": 16.67}, "how_its_cells_were_made": "The learned potential PET-MAD-S 1.6 cooled 6 melts of about 96 atoms (starting temperature 4000 to 4500 K) at 87 to 98 K/ps, with its pressure corrected to DFT's, to 45% of their starting temperature, and then to 300 K in a few ps. VASP, in r²SCAN+rVV10 without spin, then relaxed each glass's atoms and volume at 0 K. Springs kept the hot anions from pairing. So fast a quench leaves more disorder than a real glass has, and the composition may really crystallise or unmix.", "cell": "Number 4 of 6. One cell's values scatter about the glass's.", "atoms_in_the_cell": {"Al": 8, "O": 64, "P": 8, "Si": 16}, "structure": {"method": "A learned potential's quench, last relaxed in r²SCAN+rVV10 by our DFT code.", "cubic_cell_side_angstrom": 11.086, "positions_angstrom": {"Al": [[1.19, 0.22, 3.44], [3.32, 5.51, 9.6], [6.47, 5.35, 5.33], [6.15, 6.35, 8.12], [7.99, 8.74, 4.62], [6.55, 0.23, 7.88], [7.11, 0.3, 0.07], [3.53, 5.45, 1.88]], "O": [[7.71, 5.95, 1.76], [7.12, 3.87, 4.6], [3.04, 7.0, 1.35], [10.56, 0.31, 3.36], [1.75, 10.29, 4.73], [2.64, 9.35, 11.06], [5.28, 5.29, 2.11], [7.81, 3.14, 2.28], [9.1, 4.14, 0.06], [4.76, 2.64, 9.84], [1.31, 1.91, 8.65], [5.12, 5.19, 9.14], [7.03, 9.67, 0.65], [7.0, 7.41, 9.19], [8.67, 1.94, 4.33], [3.41, 0.46, 6.16], [10.95, 5.39, 10.03], [10.52, 5.59, 6.12], [0.77, 4.25, 4.15], [4.04, 9.1, 5.66], [3.35, 2.69, 7.21], [5.92, 1.03, 1.17], [2.2, 5.6, 5.89], [7.89, 8.7, 2.84], [5.03, 7.48, 7.26], [2.89, 7.11, 9.82], [6.59, 3.92, 0.04], [9.14, 7.49, 7.66], [5.54, 1.49, 7.09], [10.05, 0.86, 9.37], [6.05, 0.37, 9.67], [5.81, 10.09, 2.82], [9.41, 7.46, 10.28], [5.85, 7.73, 1.86], [2.52, 3.94, 2.25], [0.88, 3.5, 6.68], [0.09, 2.95, 10.62], [6.46, 8.62, 5.49], [0.75, 7.56, 0.26], [8.02, 0.33, 2.52], [3.87, 4.71, 0.07], [4.7, 5.17, 5.7], [3.12, 3.66, 4.62], [0.48, 7.84, 8.81], [1.05, 0.43, 10.81], [2.06, 10.86, 2.05], [6.48, 6.44, 3.95], [10.61, 10.11, 7.66], [3.75, 0.63, 8.6], [2.28, 4.47, 8.74], [0.17, 8.02, 6.23], [8.57, 10.37, 4.87], [8.53, 9.64, 9.21], [7.06, 5.59, 6.89], [5.66, 9.89, 7.44], [6.24, 1.73, 3.71], [3.63, 0.61, 0.08], [8.97, 7.41, 5.04], [3.33, 5.99, 3.7], [0.12, 4.68, 1.39], [8.21, 0.46, 7.59], [1.65, 1.96, 3.61], [2.03, 9.51, 7.29], [8.14, 1.7, 0.02]], "P": [[3.41, 5.21, 4.96], [1.96, 3.41, 3.54], [4.03, 1.33, 7.24], [6.44, 6.24, 2.42], [5.33, 8.75, 6.48], [10.66, 4.33, 0.09], [6.69, 9.03, 2.0], [7.48, 2.73, 3.73]], "Si": [[8.47, 7.98, 9.07], [4.56, 1.06, 9.98], [10.95, 7.07, 10.12], [9.06, 0.36, 3.81], [9.38, 10.82, 8.41], [0.33, 1.52, 9.88], [1.9, 3.2, 7.89], [2.72, 10.04, 5.93], [5.19, 4.09, 10.41], [2.38, 7.76, 0.12], [7.91, 3.18, 0.6], [0.56, 8.87, 7.55], [9.9, 7.12, 6.26], [2.31, 10.83, 0.5], [0.74, 4.78, 5.73], [6.39, 0.53, 2.59]]}}, "density": {"method": "The volume that VASP's r²SCAN+rVV10 gave after the learned potential's quench.", "known_error": "It was 4% from the measured density (root mean square) in 45 oxide glasses and dense films.", "g_per_cm3": 2.36}, "thermal_conductivity": {"method": "Calculated by the harmonic theory of Allen and Feldman, in r²SCAN+rVV10 without spin, by our plane-wave PAW DFT code. That relaxed the cell's atoms again at its volume, to 0.003 eV/Å, and found its force constants by perturbation theory, at 500 eV and Γ. They were interpolated to 4×4×4 wavevectors, with the long-ranged forces of the Born charges. A mode's diffusivity sums its couplings to the others by the heat flux, and we gave that sum's delta function a Gaussian's standard deviation of 1.6 meV, which is four spacings of the lower half of the modes. The modes have Bose–Einstein statistics, and the structure is frozen at every temperature. Anharmonicity, the long free paths of sound waves, any electrons' heat and a film's interfaces are left out.", "known_error": "It usually reads low, and it failed its check on films. For about 55 bulk oxide glasses at room temperature, it gave a median 0.8 of the measured value, and 0.65 to 1.1 for eight in ten. About a quarter of those were measured as diffusivities, which we multiplied by our own heat capacities. For 19 oxide and nitride films the median was 0.8 too, but that range was 0.5 to 1.6, and it predicted the changes between one laboratory's films no better than assuming none. In–Zn and In–Ga–Zn oxides read 0.45 to 0.75, and no oxide of Hf or Zr could be checked. Other temperatures are nearly unchecked, and the cold values can be much lower still, as Si₃N₄'s was at 100 K.", "at_300_k_w_per_m_k": 0.882, "along_x_y_and_z_at_300_k_w_per_m_k": [0.869, 1.11, 0.664], "by_temperature_w_per_m_k": {"100 K": 0.46, "150 K": 0.628, "200 K": 0.742, "250 K": 0.822, "300 K": 0.882, "400 K": 0.964, "500 K": 1.01, "600 K": 1.05}}, "dielectric_response": {"method": "Perturbation theory in r²SCAN+rVV10 by our DFT code, on a shifted 2×2×2 mesh, with the ions' part from the harmonic modes at Γ. One soft mode can dominate that part in a cell.", "known_error": "These weren't themselves checked against measurements. In 356 oxide cells both constants were a median 2% above those of a method in VASP, whose static constant erred by about 25% against measured oxides. That one was 1.6 to 1.8 times too high for five of nine films with much La or Zr, and only 0.4 to 0.6 of the four highest measured constants, those of Nb₂O₅, SrTa₂O₆, LaLuO₃ and a bismuth borate.", "electronic_dielectric_constant": 2.23, "static_dielectric_constant": 4.3, "mean_born_charges_e": {"Al": 2.77, "O": -1.58, "P": 3.4, "Si": 3.22}}, "run_times": ["r²SCAN+rVV10 relaxation, perturbation theory with a field and Allen–Feldman sums in our DFT code (96 atoms): 367 s on 16 vCPUs (AMD EPYC)."]}